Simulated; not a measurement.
{"formula": "RbSH", "space_group": "P2_1/m", "property": "phonon spectrum", "method": {"name": "harmonic phonons by finite displacements in r²SCAN+rVV10", "program": "The DFT code for the forces and phonopy 4.13 for the interpolation, with our own scripts for the force constants and sums", "known_error": "In our tests of r²SCAN on insulators without moments, the highest optical frequency at Γ, without any longitudinal shift, was typically 1.3% from the measured one (91 crystals) and the entropy at 298 K 1.2% (62), with nine in ten within about 6 and 4%, but one soft polar mode was 30% too low."}, "notes": ["The force constants are from frozen waves at 16 distinct wavevectors, on a superlattice that is at least 17 Å across.", "The LO–TO splitting is from Born charges and ε∞ found by perturbation theory with r²SCAN.", "The sums over the modes are given whether or not the crystal survives to each temperature, and leave out anharmonicity and thermal expansion.", "An instability between the calculated wavevectors could be missed, as could a weak one to a uniform strain.", "The Debye temperature is that of a Debye spectrum with the same mean frequency, and can lie far from the usual one, which rests on the sound waves.", "The dispersion's lines are in the reciprocal axes of the conventional cell, and run from Γ up to the wave that doubles the primitive cell. A point with * is interpolated, which is least sure for the lowest branches, and can make a real mode imaginary. At ζ = 0 the longitudinal modes have their shift for that direction.", "Wavevectors q are in the reciprocal axes of the conventional cell.", "The remaining notes are on the crystal's structure and ground state.", "A real form can lie above another if it is made at high pressure or temperature. DFT can also misrank two forms, as r²SCAN puts rutile above anatase, and hcp Co above bcc.", "The gap in r²SCAN+rVV10 is typically 20 to 30% too narrow, by our tests."], "caution": "Some of these results are doubtful; see the notes after them.", "structure": {"cell": {"a": 4.498, "b": 5.12, "c": 6.825, "beta": 102.24}, "sites": [["Rb", "2e", 0.2329, 0.25, 0.2619], ["H", "2e", 0.5278, 0.25, 0.8985], ["S", "2e", 0.2644, 0.25, 0.761]], "relaxed_in": "r²SCAN+rVV10", "starting_structure": "a calculated one from the Materials Project"}, "values": {"has_imaginary_modes": null, "highest_frequency_cm-1": 2649, "optical_frequencies_at_gamma_cm-1": [35, 44, 72, 104, 120, 122, 128, 133, 134, 268, 378, 391, 415, 2644, 2647], "frequencies_at_zone_boundary_cm-1": {"q = (0, 0, 1/2)": [17, 25, 26, 33, 78, 81, 114, 118, 124, 134, 140, 143, 294, 355, 398, 405, 2644, 2647], "q = (1/2, 1/2, 0)": [34, 34, 43, 43, 71, 71, 118, 118, 127, 127, 135, 135, 301, 301, 403, 403, 2646, 2646], "q = (0, 1/2, 0)": [36, 36, 62, 62, 82, 82, 106, 106, 126, 126, 143, 143, 327, 327, 394, 394, 2645, 2645], "q = (1/2, 0, 0)": [44, 51, 68, 70, 80, 81, 110, 116, 122, 126, 136, 136, 300, 343, 352, 358, 2645, 2649], "q = (1/2, 1/2, 1/2)": [55, 55, 57, 57, 71, 71, 111, 111, 126, 126, 134, 134, 323, 323, 366, 366, 2646, 2646], "q = (1/2, 0, 1/2)": [59, 67, 70, 71, 79, 91, 108, 113, 115, 119, 139, 145, 272, 324, 358, 381, 2645, 2649], "q = (0, 1/2, 1/2)": [59, 59, 66, 66, 86, 86, 106, 106, 116, 116, 143, 143, 332, 332, 395, 395, 2645, 2645]}, "dispersion_cm-1": {"(ζ, 0, 0)": {"ζ = 0": [0, 0, 0, 35, 44, 72, 119, 120, 122, 133, 134, 162, 268, 378, 391, 415, 2644, 2647], "ζ = 1/8*": [11, 24, 27, 40, 51, 71, 116, 121, 123, 132, 133, 159, 272, 376, 386, 403, 2644, 2647], "ζ = 1/4": [24, 46, 50, 51, 64, 68, 113, 118, 126, 128, 132, 153, 282, 369, 373, 375, 2644, 2648], "ζ = 3/8*": [36, 58, 62, 63, 70, 79, 113, 113, 124, 126, 132, 144, 294, 352, 359, 362, 2644, 2649], "ζ = 1/2": [44, 51, 68, 70, 80, 81, 110, 116, 122, 126, 136, 136, 300, 343, 352, 358, 2645, 2649]}, "(0, ζ, 0)": {"ζ = 0": [0, 0, 0, 35, 44, 72, 104, 120, 128, 133, 134, 174, 273, 378, 391, 415, 2644, 2647], "ζ = 1/8*": [7, 21, 27, 46, 47, 70, 104, 119, 127, 133, 134, 171, 278, 376, 391, 412, 2644, 2647], "ζ = 1/4*": [15, 40, 50, 54, 62, 67, 104, 115, 126, 130, 134, 165, 290, 366, 390, 405, 2644, 2646], "ζ = 3/8*": [25, 49, 55, 60, 71, 81, 104, 110, 125, 128, 136, 154, 306, 349, 391, 399, 2645, 2646], "ζ = 1/2": [36, 36, 62, 62, 82, 82, 106, 106, 126, 126, 143, 143, 327, 327, 394, 394, 2645, 2645]}, "(0, 0, ζ)": {"ζ = 0": [0, 0, 0, 35, 44, 72, 113, 120, 122, 133, 134, 167, 268, 378, 391, 416, 2644, 2647], "ζ = 1/8*": [0, 7, 23, 34, 43, 75, 113, 120, 122, 133, 134, 165, 271, 376, 392, 415, 2644, 2647], "ζ = 1/4*": [6, 15, 32, 39, 47, 82, 113, 119, 123, 132, 133, 160, 278, 369, 393, 412, 2644, 2647], "ζ = 3/8*": [13, 21, 29, 36, 65, 85, 113, 118, 124, 133, 134, 151, 288, 360, 396, 408, 2644, 2647], "ζ = 1/2": [17, 25, 26, 33, 78, 81, 114, 118, 124, 134, 140, 143, 294, 355, 398, 405, 2644, 2647]}}, "density_of_states": {"bin_width_cm-1": 200, "percent_of_modes": [67, 22, 1, 0, 0, 0, 0, 0, 0, 0, 0, 0, 0, 11]}, "mean_frequency_cm-1": 433, "mean_frequency_by_element_cm-1": {"Rb": 70, "H": 1088, "S": 142}, "debye_temperature_of_the_mean_frequency_K": 831, "widest_gap_cm-1": 2227, "branch_groups": [{"branches": 6, "range_cm-1": [0, 91], "kinetic_energy_percent": {"Rb": 85, "S": 14}}, {"branches": 6, "range_cm-1": [103, 174], "kinetic_energy_percent": {"S": 84, "Rb": 15}}, {"branches": 4, "range_cm-1": [268, 417], "kinetic_energy_percent": {"H": 98}}, {"branches": 2, "range_cm-1": [2644, 2649], "kinetic_energy_percent": {"H": 97}}], "zero_point_energy_meV_per_atom": 80.6, "vibrational_free_energy_meV_per_atom": {"50 K": 79, "100 K": 74, "200 K": 51, "298 K": 19, "600 K": -117, "1000 K": -351}, "vibrational_entropy_J_per_K_mol_atoms": {"50 K": 6.6, "100 K": 15.2, "200 K": 27.3, "298 K": 35.3, "600 K": 50.2, "1000 K": 61.7}, "isochoric_heat_capacity_J_per_K_mol_atoms": {"50 K": 9.7, "100 K": 15.1, "200 K": 19.3, "298 K": 20.7, "600 K": 22.0, "1000 K": 23.0}, "isochoric_specific_heat_at_298_K_J_per_g_K": 0.524, "mean_on_site_force_constant_N_per_m": {"Rb": 30, "H": 139, "S": 161}, "rms_displacement_along_one_axis_at_298_K_Å": null, "rms_displacement_along_one_axis_at_0_K_Å": null, "rms_displacement_by_axis_at_298_K_Å": null}, "measured": ["Measured on RbSH (α): heat capacity 26.36 J/(K·mol of atoms) (298 to 403 K, constant Cp from heat content over range).", "Measured on RbSH (α): heat capacity 18.9 cal/(mol K) (298 to 403 K, constant Cp from heat content over range)."], "ground_state": {"method": "r²SCAN+rVV10", "program": "dft", "energy_above_hull_meV_per_atom": 13, "magnetic_order": "none"}, "notes_on_the_results": {"notes": ["The optical frequencies at Γ are without the shift of the longitudinal modes, which takes none above the highest.", "The zone's boundary is listed only where a wave doubles the cell. The softest mode there has 75% of its kinetic energy on Rb and 23% on S, and moves the atoms mostly along b. H moves furthest.", "A mode at Γ or on the zone's boundary is too soft, beside the calculation's noise, to be sure of its frequency or that it's real, so the displacements are unsettled and may be far off, and the sums at 50 to 200 K are less sure than the rest.", "The remaining notes are on the crystal's structure and ground state.", "The crystal lies 13 meV per atom above another structure of this formula, one built by analogy with a form of CsHS, in space group I4/m."]}, "run_times": {"this_property": ["r²SCAN+rVV10 single point, 13 runs (6 atoms, 128 k-points): 10 to 14 s each on 4 vCPUs (AMD EPYC), summing to 2.5 min.", "r²SCAN+rVV10 single point, 96 runs: from 6 s (12 atoms, 64 k-points) to 15 s (24 atoms, 32 k-points) on 16 vCPUs (AMD EPYC), summing to 16 min.", "r²SCAN DFPT permittivity and Born charges with their ground state (6 atoms, 60 k-points, further k-points of its own for the field's response): 10 s on 16 vCPUs (AMD EPYC).", "phonopy, phonon spectrum and thermal properties from given force constants (6 atoms): 1 s on 4 vCPUs (AMD EPYC).", "phonopy, phonon density of states from given force constants (6 atoms): 1 s on 4 vCPUs (AMD EPYC).", "phonopy, phonon dispersion from given force constants (6 atoms): 1 s on 4 vCPUs (AMD EPYC).", "Together these used 4.6 vCPU-hours."]}}